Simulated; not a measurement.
{"formula": "Ca2Pd3Sn", "space_group": "R-3m", "property": "orbital make-up of the electronic states", "method": {"name": "r²SCAN, with Löwdin's projections of the states", "program": "our DFT code", "known_error": "In our tests on 61 crystals, our DFT code and VASP agreed within 0.05 eV on a centre and 1 point on a share nine times in ten, but another choice of orbitals often changes a share by 10 to 60% of itself, and typically moves a centre by 0.1 eV, or by 0.3 for an early metal's d and 0.7 for a metal's p."}, "notes": ["Our DFT code projects the states on free atoms' orbitals, made orthogonal by Löwdin's method, and our own script averages over energy, so counts and shares are approximate.", "A shell's centre is the mean energy of the middle 80% of its filled states, over all its element's atoms, and its marks are the means around their 10% and 90% points. Its count includes its share of the bonds, so a formally empty shell has one too.", "Energies are from the Fermi level, and states are counted down to −12 eV, or −17 for Sn 5s and Sn 5p. A shell may have gaps between its marks, so its centre is a mean and needn't be a level. Weight in a distant band can pull a mark far out, and the centre too.", "Densities of states are of both spins, and are converged to about 5%, except beside narrow peaks and in dips. Those at the Fermi level are averaged over about 0.1 eV, so beside a steep edge they take in its tail.", "The rest of the states lies in shells that aren't named, such as most elements' outer s, or in no orbital, as between the atoms. Most metals' empty p shells aren't projected on, so their neighbours' counts and shares take in part of that weight.", "The empty d shell of Ca is projected on for the shares, and not for the counts.", "The d shell of Ca is wide enough to take in part of the neighbours' states, so its weight at the Fermi level can be too high.", "These states are calculated without spin–orbit coupling, which would split Sn 5p."], "structure": {"cell": {"a": 5.725, "c": 12.854}, "sites": [["Ca", "6c", 0, 0, 0.3725], ["Pd", "9d", 0.5, 0, 0.5], ["Sn", "3a", 0, 0, 0]], "relaxed_in": "r²SCAN", "starting_structure": "a calculated one from the Open Quantum Materials Database"}, "values": {"filled_shells": {"Pd 4d": {"electrons_per_atom": 9.5, "centre_eV": -3.14, "lower_mark_eV": -4.4, "upper_mark_eV": -1.9}, "Sn 5s": {"electrons_per_atom": 1.4, "centre_eV": -8.19, "lower_mark_eV": -9.1, "upper_mark_eV": -2.9}, "Sn 5p": {"electrons_per_atom": 3.3, "centre_eV": -3.11, "lower_mark_eV": -5.1, "upper_mark_eV": -0.7}}, "states_at_the_fermi_level_per_eV_per_atom": 0.26, "mean_states_per_eV_per_atom_in_ranges_from_the_fermi_level": {"−1.5 to 0 eV": 0.4, "−0.3 to 0 eV": 0.25, "0 to 0.3 eV": 0.38, "0 to 1.5 eV": 0.5}, "shares_at_the_fermi_level_percent": {"Pd 4d": 24, "Ca 3d": 20, "Sn 5p": 15, "Sn 5s": 4, "the rest": 37}, "states_at_the_fermi_level_per_eV_per_atom_of_its_element": {"Ca 3d": 0.15, "Pd 4d": 0.12, "Sn 5s": 0.059, "Sn 5p": 0.24}}, "ground_state": {"method": "r²SCAN", "program": "our DFT code", "energy_above_hull_meV_per_atom": 0, "magnetic_order": "none"}, "notes_on_the_results": {"notes": ["Within 1.5 eV of the Fermi level the density of states, per eV and atom and averaged over about 0.1 eV, is highest (0.61) at +0.40 eV. Within 1.5 eV of the Fermi level it is lowest (0.25) at −0.05 eV."]}, "run_times": {"this_property": ["Our DFT code, r²SCAN single point with density of states, 2 runs (6 atoms, 8×8×8 k-mesh, 14×14×14 k-mesh for the density of states): 12 to 13 s each on 16 vCPUs (AMD EPYC).", "Of these, the runs added for the analysis of the shells (methods run: r²SCAN) used 3.2 vCPU-minutes.", "Of these, the runs added for the analysis of the Fermi level (methods run: r²SCAN) used 3.5 vCPU-minutes.", "A calculation may also rest on runs that weren't added for it."]}}